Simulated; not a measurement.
{"formula": "HoCuSi", "space_group": "P6_3/mmc", "property": "orbital make-up of the electronic states", "method": {"name": "r²SCAN, with Löwdin's projections of the states", "program": "our DFT code", "known_error": "In our tests on 61 crystals, our DFT code and VASP agreed within 0.05 eV on a centre and 1 point on a share nine times in ten, but another choice of orbitals often changes a share by 10 to 60% of itself, and typically moves a centre by 0.1 eV, or by 0.3 for an early metal's d and 0.7 for a metal's p."}, "notes": ["Our DFT code projects the states on free atoms' orbitals, made orthogonal by Löwdin's method, and our own script averages over energy, so counts and shares are approximate.", "A shell's centre is the mean energy of the middle 80% of its filled states, over all its element's atoms, and its marks are the means around their 10% and 90% points. Its count includes its share of the bonds, so a formally empty shell has one too.", "Energies are from the Fermi level, and states are counted down to −12 eV, or −17 for Ho 5d and Si 3p. A shell may have gaps between its marks, so its centre is a mean and needn't be a level. Weight in a distant band can pull a mark far out, and the centre too.", "Densities of states are of both spins, and are converged to about 5%, except beside narrow peaks and in dips. Those at the Fermi level are averaged over about 0.1 eV, so beside a steep edge they take in its tail.", "The rest of the states lies in shells that aren't named, such as most elements' outer s, or in no orbital, as between the atoms. Most metals' empty p shells aren't projected on, so their neighbours' counts and shares take in part of that weight.", "The d shell of Ho is wide enough to take in part of the neighbours' states, so its weight in the filled states and at the Fermi level can be too high.", "The remaining notes are on the crystal's structure and ground state.", "Ho is calculated as trivalent, with its 4f electrons held in the core, so their moment and levels are left out. Its PAW file is pslibrary's, regenerated with an added f projector that was set by agreement with VASP."], "caution": "The crystal's structure or ground state is in some doubt; see the notes after the results.", "structure": {"cell": {"a": 4.096, "c": 7.502}, "sites": [["Ho", "2a", 0, 0, 0], ["Cu", "2c", "1/3", "2/3", 0.25], ["Si", "2d", "1/3", "2/3", 0.75]], "relaxed_in": "r²SCAN", "starting_structure": "a measured one from the Crystallography Open Database"}, "values": {"filled_shells": {"Ho 5d": {"electrons_per_atom": 2.2, "centre_eV": -2.87, "lower_mark_eV": -7.4, "upper_mark_eV": -0.7}, "Cu 3d": {"electrons_per_atom": 9.7, "centre_eV": -3.68, "lower_mark_eV": -4.4, "upper_mark_eV": -2.7}, "Si 3p": {"electrons_per_atom": 3.4, "centre_eV": -2.73, "lower_mark_eV": -5.1, "upper_mark_eV": -0.8}}, "states_at_the_fermi_level_per_eV_per_atom": 0.36, "mean_states_per_eV_per_atom_in_ranges_from_the_fermi_level": {"−1.5 to 0 eV": 0.52, "−0.3 to 0 eV": 0.17, "0 to 0.3 eV": 0.59, "0 to 1.5 eV": 0.41}, "shares_at_the_fermi_level_percent": {"Ho 5d": 63, "Si 3p": 15, "Cu 3d": 7, "the rest": 14}, "states_at_the_fermi_level_per_eV_per_atom_of_its_element": {"Ho 5d": 0.69, "Cu 3d": 0.077, "Si 3p": 0.16}}, "ground_state": {"method": "r²SCAN", "program": "our DFT code", "energy_above_hull_meV_per_atom": 0, "magnetic_order_without_4f_moments": "none"}, "notes_on_the_results": {"notes": ["Within 1.5 eV of the Fermi level the density of states, per eV and atom and averaged over about 0.1 eV, is highest (1.02) at −0.90 eV. It stays above half of that from −1.93 to −0.73 eV, which reaches beyond those 1.5 eV. Within 1.5 eV of the Fermi level it is lowest (0.13) at −0.20 eV.", "The remaining notes are on the crystal's structure and ground state.", "Learned potentials relaxed some other structures of this formula and put them higher, and DFT didn't calculate them, so one may still be lower."]}, "run_times": {"this_property": ["Our DFT code, r²SCAN single point with density of states (6 atoms, 500 k-points, 3,249-point k-mesh for the density of states): 21 s on 4 vCPUs (AMD EPYC)."]}}